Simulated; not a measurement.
{"formula": "Ba2ErRuO6", "space_group": "Fm-3m", "property": "magnetic ground state among collinear orders", "method": {"name": "r²SCAN", "program": "our DFT code", "known_error": "On insulators without a U in our tests, it told rightly whether a magnet has a net moment or is an antiferromagnet in 124 of 135, missed measured ordered moments by 0.4 μB on average, and gave an order to 9 of 22 that really have none. Its competing phases and elements may have used one too. Put on one zero, their energies agreed within 0.13 meV per atom in nine of ten, but about one magnetic run in fifty ended in another state."}, "notes": ["The moments are spins alone, and a site's is that within a sphere whose radius is about 0.4 of its atom's shortest bond. That holds only a third to three quarters of a 4d or 5d ion's spin.", "Er is calculated as trivalent, with its 4f electrons held in the core, so their moment and levels are left out. Its PAW file is pslibrary's, regenerated with an added f projector that was set by agreement with VASP."], "caution": "Some of these results are doubtful; see the notes after them.", "structure": {"cell": {"a": 8.313}, "sites": [["Ba", "8c", 0.25, 0.25, 0.25], ["Er", "4a", 0, 0, 0], ["Ru", "4b", 0.5, 0.5, 0.5], ["O", "24e", 0.2645, 0, 0]], "relaxed_in": "r²SCAN", "starting_structure": "a calculated one from the Materials Project"}, "values": {"magnetic_order_without_4f_moments": "antiferromagnetic", "kind_of_order_is_decided_in_this_method": true, "net_moment_without_4f_moments_μB_per_formula_unit": 0.0, "site_moments_without_4f_moments_μB": {"Ru": [1.57, -1.57], "O": [0.11, -0.11]}, "list_of_orders": [{"order": "the ground state's order (spins opposed in 2/3 of the Ru–Ru pairs at 5.88 Å)", "energy_meV_per_magnetic_atom": -50}, {"order": "spins opposed in half of the Ru–Ru pairs at 5.88 Å", "energy_meV_per_magnetic_atom": -40}, {"order": "parallel spins", "energy_meV_per_magnetic_atom": 0}, {"order": "no moments", "energy_meV_per_magnetic_atom": 904}]}, "ground_state": {"method": "r²SCAN", "program": "our DFT code", "energy_above_hull_meV_per_atom": 0}, "notes_on_the_results": {"notes": ["By their coarse meshes of k-points, the list's energies can be several meV off.", "Spins are opposed in 2/3 of the Ru–Ru pairs at 5.88 Å and in none at 8.31 Å. The spins form alternating (100) layers, 4.2 Å apart.", "This is the lowest state found from four collinear starts. The list's distances and energies, per Ru, are from rougher runs with fewer k-points, on the structure relaxed from parallel spins. With the full k-points, and relaxed only where that promised a gain, this state lies 50 meV per Ru below parallel spins. Relaxing this order promised next to no gain, so its structure is the one to which the parallel start relaxed. In the list, the state at +904 is a metal.", "Without a U, the gap in r²SCAN of a compound with moments on an open d shell can be several times too narrow.", "The ground state leaves out spin–orbit coupling, which is strong on Ru, and can change or remove the moments, and with them the order and any gap."]}}